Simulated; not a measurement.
{"formula": "Sr4Rh3O10", "space_group": "I4/mmm", "property": "Bader charges", "method": {"name": "r²SCAN, with Bader's analysis of the density", "program": "our DFT code", "known_error": "In our tests on over 100 crystals, our DFT code's and VASP's mean charges of an element differed by 0.01 e in the median, and by about 0.3 e at most, in perchlorates, where our DFT code's match a calculation with all the electrons."}, "notes": ["Sites are numbered by element in the order of the structure's list, and are given only where an element's atoms differ by 0.05 e or more.", "A Bader charge is not an oxidation state: in a salt it's usually smaller, and in an alloy it also counts how the atoms share the space.", "Our own script averages the atoms' charges, and gives any maximum of the density on a bond between two like atoms of a non-metal or metalloid to those atoms.", "Electrons between the atoms, as in an electride, count as an atom's unless the density has a maximum there.", "The remaining notes are on the crystal's structure and ground state.", "Without a U, r²SCAN can turn an insulating oxide or halide with moments into a metal.", "r²SCAN can give a metal moments that are too large, or that the real one lacks, and can choose the wrong order."], "caution": "The crystal's structure or ground state is in some doubt; see the notes after the results.", "values": {"mean_charges_e": {"Sr": 1.62, "Rh": 1.65, "O": -1.14}, "charges_of_unlike_sites_e": {"Rh1": 1.7, "Rh2": 1.62, "O1": -1.09, "O2": -1.16, "O3": -1.26, "O4": -1.11}, "mean_basin_volumes_Å3": {"Sr": 16.0, "Rh": 10.2, "O": 12.3}}, "structure": {"cell": {"a": 3.908, "c": 28.491}, "sites": [["Sr", "4e", 0, 0, 0.2976], ["Sr", "4e", 0, 0, 0.4306], ["Rh", "2a", 0, 0, 0], ["Rh", "4e", 0, 0, 0.1421], ["O", "4c", 0, 0.5, 0], ["O", "4e", 0, 0, 0.0697], ["O", "4e", 0, 0, 0.212], ["O", "8g", 0, 0.5, 0.1393]], "relaxed_in": "r²SCAN", "starting_structure": "a calculated one from the Alexandria database"}, "ground_state": {"method": "r²SCAN", "program": "our DFT code", "energy_above_hull_meV_per_atom": 51, "magnetic_order": "ferromagnetic", "kind_of_order_is_decided_in_this_method": false}, "notes_on_the_results": {"notes": ["The remaining notes are on the crystal's structure and ground state.", "The magnetic order is undecided, since the lowest states are too close to rank with confidence.", "The ground state leaves out spin–orbit coupling, which is strong on Rh, and can change or remove the moments, and with them the order and any gap."]}, "run_times": {"this_property": ["Our DFT code, r²SCAN single point with Bader charges (17 atoms, 392 k-points, spin-polarised): 40 s on 16 vCPUs (Intel Xeon)."]}}